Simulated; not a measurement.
{"formula": "Na3Li3MnCl8", "space_group": "R-3m", "property": "band gap", "method": {"name": "HSE06, without phonons or spin–orbit coupling", "program": "dft"}, "notes": ["Whether the gap is direct is judged in the zone of the magnetic cell, which is twice as large as the crystal's primitive cell and folds its bands.", "Excitations within a partly filled d shell can absorb light far below this gap.", "The remaining notes are on the crystal's structure and ground state.", "r²SCAN+U can choose the wrong magnetic order, or give one to a crystal that really has none."], "structure": {"cell": {"a": 7.493, "c": 19.071}, "sites": [["Na", "9d", 0.5, 0, 0.5], ["Li", "9e", 0.5, 0, 0], ["Mn", "3a", 0, 0, 0], ["Cl", "6c", 0, 0, 0.2569], ["Cl", "18h", 0.1633, 0.8367, 0.0745]], "relaxed_in": "r²SCAN+U (U = 1.7 eV on Mn)", "starting_structure": "a calculated one from the Alexandria database"}, "values": {"band_gap_eV": 5.61, "gap_type": "direct", "least_direct_gap_eV": 5.61, "sizes_of_the_largest_moments_within_atomic_spheres_μB": {"Mn": 4.51}}, "ground_state": {"method": "r²SCAN+U", "program": "dft", "energy_above_hull_meV_per_atom": 9, "band_gap_eV": 4.71, "magnetic_order": "antiferromagnetic"}, "notes_on_the_results": {"notes": ["The remaining notes are on the crystal's structure and ground state.", "The spins lie 7.5 Å or more apart and hardly couple, so they would be paramagnetic at all but the lowest temperatures."], "on_the_method": {"known_error": "We have no test on such salts of divalent manganese, and in our tests on ten ionic halides without moments, to which it gave 4 to 6 eV, HSE06 was 1.1 to 2.6 eV narrower than the measured band gap."}}, "run_times": {"this_property": ["HSE06 single point with band energies (30 atoms, 8 k-points, bands at 4 k-points, spin-polarised): 2.5 min on 16 vCPUs (Intel Xeon)."]}}